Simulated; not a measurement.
{"formula": "Ba2SrUO6", "space_group": "R-3", "property": "band gap", "method": {"name": "HSE06, without phonons or spin–orbit coupling, but for the values that name the coupling", "program": "dft", "known_error": "In our three tests on gaps that end in an empty f level, HSE06 without spin–orbit coupling lay 0 to 1.1 eV above the measured optical gap."}, "notes": ["The change that spin–orbit coupling makes to the gap is from HSE06 made self-consistent with it.", "Coordinates of k are in the reciprocal axes of the conventional cell.", "The remaining notes are on the crystal's structure and ground state.", "A real form can lie above another if it is made at high pressure or temperature. DFT can also misrank two forms, as r²SCAN puts rutile above anatase, and hcp Co above bcc."], "caution": "The crystal's structure or ground state is in some doubt; see the notes after the results.", "structure": {"cell": {"a": 6.331, "c": 15.067}, "sites": [["Ba", "6c", 0, 0, 0.2539], ["Sr", "3a", 0, 0, 0], ["U", "3b", 0, 0, 0.5], ["O", "18f", 0.0352, 0.4366, 0.246]], "relaxed_in": "r²SCAN", "starting_structure": "a calculated one from the Materials Project"}, "values": {"band_gap_eV": 4.21, "gap_type": "direct", "valence_top_at": "zone-boundary point k = (0, 0.5, 1)", "conduction_bottom_at": "zone-boundary point k = (0, 0.5, 1)", "least_direct_gap_eV": 4.21, "band_gap_with_spin_orbit_eV": 3.87, "gap_type_with_spin_orbit": "indirect", "least_direct_gap_with_spin_orbit_eV": 3.9}, "ground_state": {"method": "r²SCAN", "program": "dft", "energy_above_hull_meV_per_atom": 7, "band_gap_eV": 2.53, "band_gap_with_spin_orbit_eV": 2.21, "magnetic_order": "none"}, "notes_on_the_results": {"notes": ["The conduction bands are as low at the zone-boundary point k = (0, 0, 1.5), to within 0.01 eV.", "The remaining notes are on the crystal's structure and ground state.", "The crystal lies 7 meV per atom above another structure of this formula, one from the Materials Project in space group P2_1/c."]}, "run_times": {"this_property": ["HSE06 single point with band energies, 2 runs (10 atoms): 19 s (4×4×4 k-mesh, bands at 1 k-point) and 24 s (3×3×3 k-mesh, bands at 2 k-points) on 16 vCPUs.", "HSE06+SOC single point with band energies (10 atoms, 3×3×3 k-mesh, bands at 2 k-points): 58 s on 16 vCPUs (AMD EPYC).", "Together these used 27 vCPU-minutes."]}}